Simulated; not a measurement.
{"formula": "Fe6Pd12N", "space_group": "R-3m", "property": "magnetic ground state among collinear orders", "method": {"name": "r²SCAN", "program": "dft", "known_error": "On metals of V to Ni other than oxides and halides in our tests, it told rightly whether a magnet has a net moment or is an antiferromagnet in 82 of 96, made strong magnets' net moments 14% too large on average, and gave moments to 13 of 22 that have no magnetic order. Its competing phases and elements may have used any of our builds. Put on one zero, their energies agreed within 0.13 meV per atom in nine of ten, but about one magnetic run in fifty ended in another state."}, "notes": ["The moments are spins alone, and a site's is that within a sphere whose radius is about 0.4 of its atom's shortest bond.", "A label such as Pd1 counts that element's sites, in the structure's order.", "Moments that are too large can reverse the polarisation's sign, as they do in iron.", "In our tests r²SCAN made most magnetic metals' net moments too large, a few by over half. A weak moment can be several times too large, and even a large one may not be real."], "caution": "Some of these results are doubtful; see the notes after them.", "values": {"magnetic_order": "ferromagnetic", "kind_of_order_is_decided_in_this_method": true, "net_moment_μB_per_formula_unit": 23.99, "magnetisation_T": 1.07, "site_moments_μB": {"Fe": 3.23, "Pd1": 0.32, "Pd2": 0.35, "N": 0.17}, "spin_polarisation_at_fermi_level_percent": -52, "list_of_orders": [{"order": "parallel spins", "energy_meV_per_magnetic_atom": 0}, {"order": "spins opposed in none of the Fe–Fe pairs at 2.80 Å, all at 2.96 Å, none at 3.71 Å and all at 4.07 Å", "energy_meV_per_magnetic_atom": 46}, {"order": "spins opposed in 2/3 of the Fe–Fe pairs at 2.80 Å, 1/3 at 2.96 Å, none at 3.71 Å and all at 4.07 Å", "energy_meV_per_magnetic_atom": 53}, {"order": "spins opposed in none of the Fe–Fe pairs at 2.80 Å, none at 2.96 Å, 1/3 at 3.71 Å and none at 4.07 Å", "energy_meV_per_magnetic_atom": 76}]}, "structure": {"cell": {"a": 8.175, "c": 13.553}, "sites": [["Fe", "18h", 0.1141, 0.8859, 0.0914], ["Pd", "18h", 0.1119, 0.8881, 0.4178], ["Pd", "18h", 0.1148, 0.8852, 0.7492], ["N", "3a", 0, 0, 0]], "relaxed_in": "r²SCAN", "starting_structure": "a calculated one from the Alexandria database"}, "ground_state": {"method": "r²SCAN", "program": "dft", "energy_above_hull_meV_per_atom": 47}, "notes_on_the_results": {"notes": ["By their coarse meshes of k-points, the list's energies can be several meV off.", "The polarisation is averaged over about 0.1 eV, and is negative since it favours the minority spin.", "The pairs that N bridges at over 140° are Fe–N–Fe at 4.07 Å (180°).", "This is the lowest state found from 12 collinear starts. The list's distances and energies, per Fe, are from rougher runs with fewer k-points, on the structure relaxed from parallel spins. With the two compared states relaxed and with the full k-points, the best other state lies 46 meV per Fe higher. The list leaves out further states, from +79 up."]}}